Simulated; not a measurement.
{"property": "formation energy and charge levels of a defect in a 2D semiconductor or insulator", "host": "monolayer TiS₃ (ZrSe₃ type)", "formula": "TiS3", "defect": "an adatom of Cl", "symbol": "Cl_ad", "series": ["Adatoms on monolayer TiS₃, with what is put in changing", "Monolayers with Cl as an adatom, with the host changing"], "method": "Plane-wave PAW DFT in our DFT code, on a free-standing monolayer that repeats only in its plane, with no symmetry and no vibrations. r²SCAN+rVV10 made 104 rough relaxations in a cell of 64 sites at one k-point, from different sites, remade bonds, random moves and net spins, and from the lowest neutral shapes among 120 relaxations in a learned potential. The search had no starts from the learned potential PET-MAD. In 3,051 other cases its starts gave a neutral form over 0.1 eV (4% of a typical gap) below the other first starts' in 1.0%, and such a form of another defect in 2.4%. That test covered only neutral states. r²SCAN+rVV10 relaxed the lowest few at each charge in the main cell of 192 sites at Γ, and HSE06, which has no dispersion here, relaxed the lowest few of those, and each charge's shape at the next. r²SCAN+rVV10 also tried HSE06's lowest. rev-vdW-DF2 relaxed only r²SCAN+rVV10's lowest, or failing that HSE06's. Each of these three functionals has its own lattice, which is held. Forces were brought under 0.025 eV/Å. The charges from −2 to +2 were tried. The screened hybrid is a single point on HSE06's structure. It is r²SCAN with a share of exact exchange that follows the sheet's calculated screening, from 8% at short range to 100% at long range. Spin–orbit coupling is only in the values that name it, which are single points with any moment along the normal. Each listed charge's lowest state in the main cell was tested by our DFT code's search for lower electronic states. A charged cell is corrected to a lone defect by our own form of the dielectric-slab correction (after Komsa and others, Phys. Rev. X 4, 031044), with r²SCAN+rVV10's static polarisabilities and the far atoms' potentials.", "lab_check_and_known_error": "This kind missed its lab check for levels, sites and ionisation energies, and passed it for the type of doping. The levels were measured by tunnelling in Mo and W dichalcogenides on substrates, while these sheets are free, and are themselves uncertain by 0.1 to 0.35 eV. With spin–orbit shifts added, HSE06's one-electron levels missed 21 measured depths by 0.30 eV on average (14% of the gap, against a mark of 10%), mostly by being shallower, and ordered 87% of clearly different pairs rightly. Its charge transition levels missed 12 by 0.29 eV (15%), the screened hybrid's by 0.27 (14%), and both ordered only 55% rightly. HSE06 had the measured type of doping in 24 of 26 cases, and the site, shape or spin in 10 of 14, some of them measured on thicker crystals, and two hosts' ionisation energies missed by 3% on average. Before doubtful measurements were set aside those were 25 of 29, 10 of 15 and, for three hosts, 6%. No formation energy was checked against a measurement. In r²SCAN+rVV10, and mostly in Mo and W dichalcogenides, a cell about twice as large moved formation energies and levels by 0.02 eV on average (under 1% of the mean energy or gap), though a shallow carrier's can move by 0.2. In that functional VASP repeated 49 formation energies to 0.02 eV on average (0.7% of their mean size), and 99 levels to under 0.01 eV (0.3% of the gap). In 59 cases from across this kind, a search with three times the starts found an HSE06 state that was over 0.1 eV lower (4% of a typical gap) at 10 of 195 charges, by up to 0.85 eV, though at none in a Mo or W dichalcogenide.", "definitions": "A defect counts as named while its guests stay near their sites and no other atom leaves its own by most of a bond. Other defects of the same atoms, such as swaps, weren't searched in full. Charge transition levels are thermodynamic, between the lowest shapes and spins found at each charge, and include the weakly screened energy of charging a sheet in vacuum. Of the band gaps, only the screened hybrid's and G₀W₀'s have that energy too, so a level just beyond another method's edge (a negative depth) can be inside a free sheet's gap. The screened hybrid's depths can be a few tenths of an eV too large, as its gap is mostly wider than G₀W₀'s and lacks spin–orbit coupling. A substrate or a dielectric would narrow the gap, and make donors and acceptors shallower. A carrier spreads over the cell if its mean weight on the outer half of the atoms is over 60% of that on all. A charge that is only such a carrier isn't counted, and a method that doesn't hold a charge has no value for its levels. A defect that is positive at mid-gap acts as a donor, and one that is negative as an acceptor, while a neutral one may still be a deep trap. There two charges are given where a level lies within 0.1 eV, and a neutral defect's spread carrier counts as given up. The screening length is 2π times the in-plane polarisability. One-electron levels are Kohn–Sham eigenvalues above that method's valence band, aligned by the far atoms with no charge correction. They're among the ten bands on either side of the last filled one, less those that spread over the cell. Without spin or spin–orbit coupling each holds two electrons. HSE06's solid reservoirs have r²SCAN+rVV10's cells, which are scaled to its own minimum unless they hold layers, chains or molecules. In a limit that is rich in one of the host's elements, the monolayer sets the other's, and no further compound is considered. A method in which the monolayer is unstable against its elements has no such limits. Heights count from the bent sheet, and nearest atoms are in Å from the defect's middle, with z along the normal. Moments are Hirshfeld's. A small v is a vacancy.", "notes": ["At the charge +2, r²SCAN+rVV10 didn't hold a further hole at the defect.", "At the charge +1 the atoms ended in HSE06 as another defect than when neutral, or didn't settle, so the levels and the stable charges leave it out.", "At the charge -2, r²SCAN+rVV10 didn't hold a further electron at the defect.", "In HSE06 the charge -1 is stable over less than 0.15 eV, which is within the method's error."], "host_values": {"lattice_constants_Å": {"HSE06": [3.395, 5.007], "r²SCAN+rVV10": [3.401, 5.007], "rev-vdW-DF2": [3.396, 4.993]}, "bonds_in_HSE06_Å": {"S–S": [2.03], "Ti–S": [2.44, 2.47, 2.66]}, "band_gap_eV": {"HSE06": 1.09, "screened hybrid": 1.51, "r²SCAN+rVV10": 0.52, "rev-vdW-DF2": 0.3, "r²SCAN+rVV10 with spin–orbit coupling": 0.52, "G₀W₀ from r²SCAN, on HSE06's structure": 1.37}, "valence_band_from_the_vacuum_eV": {"HSE06": -5.76, "screened hybrid": -6.03, "r²SCAN+rVV10": -5.59, "rev-vdW-DF2": -5.58, "r²SCAN+rVV10 with spin–orbit coupling": -5.59}, "static_screening_length_in_r²SCAN+rVV10_Å": 69.6, "formation_energy_eV_per_formula_unit": {"HSE06": -4.48, "r²SCAN+rVV10": -4.47, "rev-vdW-DF2": -4.16}}, "formation_energy_when_neutral_eV": {"from Cl₂ gas": {"HSE06": 0.68, "r²SCAN+rVV10": 0.37, "rev-vdW-DF2": 0.36}}, "energy_released_as_the_free_neutral_atom_joins_the_sheet_eV": {"HSE06": 0.63, "r²SCAN+rVV10": 0.94, "rev-vdW-DF2": 1.06}, "charge_with_the_Fermi_level_at_mid_gap": {"r²SCAN+rVV10": "0", "rev-vdW-DF2": "0"}, "charges_stable_within_the_gap": {"HSE06": [0, -1], "screened hybrid": [0, -1]}, "charge_transition_levels": [{"transition": "(0/-1)", "from_the_vacuum_eV": {"HSE06": -4.7, "screened hybrid": -4.78, "r²SCAN+rVV10": -4.84, "rev-vdW-DF2": -5.02, "r²SCAN+rVV10 with spin–orbit coupling": -4.84}, "above_the_valence_band_eV": {"HSE06": 1.07, "screened hybrid": 1.25, "r²SCAN+rVV10": 0.75, "rev-vdW-DF2": 0.56, "r²SCAN+rVV10 with spin–orbit coupling": 0.74}, "below_the_conduction_band_eV": {"HSE06": 0.02, "screened hybrid": 0.26, "r²SCAN+rVV10": -0.23, "rev-vdW-DF2": -0.26, "r²SCAN+rVV10 with spin–orbit coupling": -0.23}}], "agreement_of_the_methods": "HSE06, r²SCAN+rVV10 and rev-vdW-DF2 agree on the sign of the formation energy from the elements, and span 0.32 eV, or 47% of the largest. r²SCAN+rVV10 and rev-vdW-DF2 agree on its charge at mid-gap. From the vacuum, the 4 functionals' (0/-1) levels span 0.32 eV, or 29% of HSE06's gap.", "states": [{"charge": 0, "method": "HSE06", "net_spin_μB": 1, "structure": "One Cl lies 2.36 Å beyond the sheet's outer plane of atoms, leaning from its nearest atom, with 1 S at 2.37 Å.", "largest_moments_μB": ["Cl 0.42", "Ti 0.26", "S 0.20", "Ti 0.07"], "Bader_charges_e": ["Cl -0.34"], "one_electron_levels_in_the_gap_eV": {"HSE06": [], "r²SCAN+rVV10 with spin–orbit coupling": []}, "nearest_atoms": ["Cl 0.00 0.00 5.18", "S 0.70 0.34 2.93", "S 0.79 2.33 2.77", "S -2.67 0.32 2.79", "S 0.78 -2.64 2.78"]}, {"charge": -1, "method": "HSE06", "net_spin_μB": 0, "structure": "One Cl lies 2.37 Å beyond the sheet's outer plane of atoms, in line with a site of S along the normal, with 4 S at 3.21 (×2) and 3.33 (×2) Å. No covalent bond's length joins the Cl to the sheet.", "Bader_charges_e": ["Cl -0.75"], "one_electron_levels_in_the_gap_eV": {"HSE06": ["0.45: filled, 87% on Cl, 8% on S, 5% on Ti", "0.51 (×2): filled, 84% on Cl, 8% on S, 6% on Ti"], "r²SCAN+rVV10 with spin–orbit coupling": ["0.29 (×2): filled", "0.37 (×2): filled", "0.42 (×2): filled"]}, "charge_correction_eV": 0.92, "nearest_atoms": ["Cl 0.00 0.00 5.17", "S 1.67 -1.31 2.78", "S -1.69 -1.32 2.79", "S 1.68 1.64 2.81", "S -1.70 1.64 2.81"], "next_states_found": [{"higher_by_eV": {"HSE06": 0.02}, "net_spin_μB": 0, "structure": "One Cl lies 2.57 Å beyond the sheet's outer plane of atoms, leaning from its nearest atom, with 1 S at 2.80 Å. No covalent bond's length joins the Cl to the sheet."}]}], "lowest_neutral_shapes_of_the_search": [{"method": "r²SCAN+rVV10, roughly, in the small cell", "above_the_lowest_eV": 0.0, "net_spin_μB": 1, "structure": "One Cl lies 2.31 Å beyond the sheet's outer plane of atoms, leaning from its nearest atom, with 1 S at 2.36 Å."}, {"method": "r²SCAN+rVV10, roughly, in the small cell", "above_the_lowest_eV": 0.03, "net_spin_μB": 1, "structure": "One Cl lies 2.39 Å beyond the sheet's outer plane of atoms, leaning from its nearest atom, with 1 S at 2.36 Å."}], "run_times": ["r²SCAN+rVV10 single point in our DFT code (64 atoms): 19 s on 4 vCPUs (AMD EPYC).", "r²SCAN+rVV10 rough relaxations of the search, up to eight in turn, in our DFT code, 18 runs (65 atoms): 161 to 11,506 s each on 4 vCPUs (AMD EPYC 9755).", "relaxations with a learned potential, and not DFT (65 atoms): 7 s on one shared H100.", "r²SCAN+rVV10 single point in our DFT code, 5 runs (192 to 193 atoms): 58 to 327 s each on 16 vCPUs (AMD EPYC, AMD EPYC 9755, Intel Xeon Platinum 8488C).", "r²SCAN+rVV10 relaxation in our DFT code, 11 runs (193 atoms): 192 to 7,988 s each on 16 vCPUs (AMD EPYC 9755, Intel Xeon 6975P-C).", "HSE06 single point in our DFT code (192 atoms): 14 s on one H200.", "HSE06 relaxation in our DFT code, 10 runs (193 atoms): 15 to 74 s each on one H100.", "HSE06 search for a lower electronic state in our DFT code, 4 runs (193 atoms): 47 to 105 s each on one H100.", "r²SCAN+rVV10 search for a lower electronic state in our DFT code, 4 runs (193 atoms): 758 to 1,544 s each on 16 vCPUs (AMD EPYC 9755).", "screened hybrid single point in our DFT code (192 atoms): 42 s on one H200.", "screened hybrid single point with a search for a lower electronic state in our DFT code, 3 runs (193 atoms): 54 to 125 s each on one H100.", "rev-vdW-DF2 single point in our DFT code (192 atoms): 39 s on 16 vCPUs (AMD EPYC).", "rev-vdW-DF2 relaxation with a search for a lower electronic state in our DFT code, 3 runs (193 atoms): 200 to 511 s each on 16 vCPUs (AMD EPYC 9755).", "r²SCAN+rVV10 spin–orbit single point in our DFT code (192 atoms): 20 s on one H200.", "r²SCAN+rVV10 spin–orbit single point with a search for a lower electronic state in our DFT code, 3 runs (193 atoms): 26 to 49 s each on one H100."]}